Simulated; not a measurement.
{"formula": "Ti3VFe8", "space_group": "R3m", "property": "electric field gradients and quadrupole couplings", "method": {"name": "r²SCAN", "program": "dft", "known_error": "In our tests on 74 crystals, none a known magnet or with a U, 83 quadrupole couplings lay typically 10% from the measured ones, but small ones can be far off, and in four salts with nearly degenerate d orbitals Fe's Mössbauer splittings were mostly 1.6 to 3 times too large."}, "notes": ["The gradients are for atoms at rest. Vzz is the tensor's principal value of largest size. A coupling is the size of eQVzz/h, for the isotope's tabulated quadrupole moment Q (Stone, IAEA, INDC(NDS)-0833, 2021). A site's number counts its element's sites in the structure's order.", "The gradients are those of the magnetic state, whose order, uneven filling of the orbitals or slight distortion can give a site a gradient or an asymmetry that the structure's symmetry forbids. Where it makes a site's atoms differ, the largest is given. An NQR line leaves out the hyperfine field of that order, which would split it.", "The remaining notes are on the crystal's structure and ground state.", "r²SCAN puts the magnetic metals Cr, Fe and Co too low in energy beside many of their compounds, so one that has been made can seem unstable, most of all where that element is among its competing phases.", "r²SCAN can give a metal moments that are too large, or that the real one lacks, and can choose the wrong order."], "structure": {"cell": {"a": 4.812, "c": 23.537}, "sites": [["Ti", "3a", 0, 0, 0], ["Ti", "3a", 0, 0, 0.1253], ["Ti", "3a", 0, 0, 0.501], ["V", "3a", 0, 0, 0.6258], ["Fe", "3a", 0, 0, 0.3129], ["Fe", "3a", 0, 0, 0.8134], ["Fe", "9b", 0.1664, 0.8336, 0.3961], ["Fe", "9b", 0.167, 0.833, 0.8969]], "relaxed_in": "r²SCAN", "starting_structure": "a guess, made by putting other elements into a structure that a learned potential had relaxed, and scaling its cell"}, "values": {"sites": {"Ti1": {"Vzz_1e21_V_per_m2": -0.08, "asymmetry": 0.0, "isotope": "49Ti", "quadrupole_coupling_size_MHz": 0.503, "highest_NQR_line_MHz": 0.108}, "Ti2": {"Vzz_1e21_V_per_m2": 0.05, "asymmetry": 0.0, "isotope": "49Ti", "quadrupole_coupling_size_MHz": 0.286, "highest_NQR_line_MHz": 0.061}, "Ti3": {"Vzz_1e21_V_per_m2": 0.12, "asymmetry": 0.0, "isotope": "49Ti", "quadrupole_coupling_size_MHz": 0.718, "highest_NQR_line_MHz": 0.154}, "V": {"Vzz_1e21_V_per_m2": 0.27, "asymmetry": 0.0, "Vzz_axis": "along c (towards a neighbouring Ti)", "isotope": "51V", "quadrupole_coupling_size_MHz": 0.334, "highest_NQR_line_MHz": 0.072}, "Fe1": {"Vzz_1e21_V_per_m2": -6.69, "asymmetry": 0.0}, "Fe2": {"Vzz_1e21_V_per_m2": -6.36, "asymmetry": 0.0}, "Fe3": {"Vzz_1e21_V_per_m2": -6.51, "asymmetry": 0.06}, "Fe4": {"Vzz_1e21_V_per_m2": -6.75, "asymmetry": 0.03}}}, "ground_state": {"method": "r²SCAN", "program": "dft", "energy_above_hull_meV_per_atom": 47, "magnetic_order": "ferrimagnetic"}, "notes_on_the_results": {"notes": ["By Löwdin's projections, V's d orbitals hold 3.83 electrons, and dxy + dx²−y² − (dxz + dyz)/2 − dz² is +0.01, with z along the axis of Vzz. These counts move charge from anions to cations, so they compare only between sites with like neighbours, and to about 0.03 electron. A positive imbalance makes Vzz more positive, but uneven p orbitals, which aren't counted, often outweigh it.", "At Ti1, Ti2, Ti3, Fe1, Fe2, Fe3 and Fe4, a coarser mesh of k-points may change the gradient by up to a quarter, or by 0.04 × 10²¹ V/m² where it is small."]}, "run_times": {"this_property": ["r²SCAN single point with electric field gradients, 2 runs (12 atoms, spin-polarised): 42 s (500 k-points) and 2.3 min (1,323 k-points) on 16 vCPUs.", "r²SCAN single point (12 atoms, 500 k-points, spin-polarised): 57 s on 16 vCPUs (Intel Xeon).", "Together these used 63 vCPU-minutes."]}}